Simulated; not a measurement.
{"formula": "La2Cu4InGa3", "space_group": "P-4m2", "property": "plasma frequency and Fermi velocity", "method": {"name": "r²SCAN", "program": "The DFT code and BoltzTraP2 26.3.1", "known_error": "In our tests on 28 metals, its plasma frequencies missed the measured ones by 13% in the median and were mostly too high, most of all in the magnets Fe and FeSn, at 1.7 and 2.6 times the measured."}, "notes": ["BoltzTraP2 interpolated the bands from 1768 irreducible k-points. The sums over the Fermi surface are at 300 K, without spin–orbit coupling. The plasma frequency is Drude's, unscreened. All electrons are taken to have one mean free path λ, which isn't calculated. Correlations that make electrons heavier are left out."], "values": {"plasma_frequency_eV": 4.76, "rms_fermi_velocity_1e5_m_per_s": 5.39, "resistivity_times_mean_free_path_1e-16_ohm_m2": 12.7, "lowest_plasma_frequency_eV": 3.91, "highest_plasma_frequency_eV": 5.14, "resistivity_times_mean_free_path_along_best_axis_1e-16_ohm_m2": 10.9, "resistivity_times_mean_free_path_along_worst_axis_1e-16_ohm_m2": 18.8}, "structure": {"cell": {"a": 4.318, "c": 10.241}, "sites": [["La", "2g", 0, 0.5, 0.2358], ["Cu", "1a", 0, 0, 0], ["Cu", "1b", 0.5, 0.5, 0], ["Cu", "2g", 0, 0.5, 0.643], ["In", "1c", 0.5, 0.5, 0.5], ["Ga", "1d", 0, 0, 0.5], ["Ga", "2g", 0, 0.5, 0.881]], "relaxed_in": "r²SCAN", "starting_structure": "a calculated one from the Alexandria database"}, "ground_state": {"method": "r²SCAN", "program": "dft", "energy_above_hull_meV_per_atom": 21, "magnetic_order": "none"}, "notes_on_the_results": {"notes": ["The plasma frequency is 5.14 eV in the ab plane and 3.91 along c, with a root mean square of 4.76. On their own k-mesh, these sums have 0.57 states per eV and atom at the Fermi level.", "The resistivity times λ is 10.9 × 10⁻¹⁶ Ω m² in the ab plane and 18.8 along c, with a harmonic mean of 12.7."]}, "run_times": {"this_property": ["r²SCAN single point with band energies (10 atoms, 256 k-points, bands at 50 k-points): 31 s on 4 vCPUs (AMD EPYC).", "r²SCAN single point with band energies, 9 runs (10 atoms, 256 k-points): from 16 s (bands at 126 k-points) to 48 s (bands at 884 k-points) on 16 vCPUs (AMD EPYC), summing to 4.8 min.", "BoltzTraP2, band interpolation and Boltzmann transport, 5 runs (10 atoms): from 4 s (8 bands, 50 irreducible k-points) to 22 s (8 bands, 1,768 irreducible k-points) on 4 vCPUs (AMD EPYC), summing to 45 s.", "Together these used 82 vCPU-minutes."]}}